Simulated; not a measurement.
{"formula": "AgMoO2(PO4)", "space_group": "P2_1/c", "property": "surface energy and band edges", "of": {"face": "(0 1 1)", "termination": "O, with MoO at 0.17 Å beneath it as cut"}, "method": {"name": "r²SCAN on a slab", "program": "dft"}, "notes": ["The cut parts a slightly buckled plane of atoms, and a face that ends in the whole plane can have very different values.", "The slab is bare and stoichiometric. A learned potential (PET-OMat) chose its cut and starting positions, from which r²SCAN relaxed it.", "The remaining notes are on the crystal's structure and ground state.", "r²SCAN puts Cu's and Ag's filled d levels too high, so such a compound's gap is typically 0.8 to 1.5 eV too narrow, and can close."], "caution": "Some of these results are doubtful; see the notes after them.", "structure": {"cell": {"a": 6.346, "b": 11.924, "c": 13.408, "beta": 115.66}, "sites": [["Ag", "4e", 0.0829, 0.213, 0.1255], ["Ag", "4e", 0.3725, 0.7019, 0.8587], ["Mo", "4e", 0.1438, 0.1014, 0.8851], ["Mo", "4e", 0.3759, 0.6019, 0.1311], ["P", "4e", 0.1897, 0.1129, 0.4356], ["P", "4e", 0.3663, 0.5414, 0.6233], ["O", "4e", 0.0373, 0.1644, 0.7556], ["O", "4e", 0.0626, 0.5683, 0.1208], ["O", "4e", 0.1072, 0.9613, 0.8581], ["O", "4e", 0.1492, 0.6164, 0.5959], ["O", "4e", 0.1957, 0.2374, 0.4656], ["O", "4e", 0.2741, 0.6752, 0.0078], ["O", "4e", 0.2918, 0.0704, 0.0624], ["O", "4e", 0.2955, 0.096, 0.3526], ["O", "4e", 0.3342, 0.0509, 0.5429], ["O", "4e", 0.444, 0.7037, 0.2316], ["O", "4e", 0.4765, 0.1083, 0.9174], ["O", "4e", 0.4961, 0.5248, 0.7476]], "relaxed_in": "r²SCAN", "starting_structure": "a calculated one from the Materials Project", "slab": {"atoms": 144, "thickness_A": 17.0, "surface_cell": {"a": 6.35, "b": 16.99, "gamma": 91.8}}}, "values": {"surface_energy_J_per_m2": null, "ionisation_energy_eV": null, "electron_affinity_eV": null}, "ground_state": {"method": "r²SCAN", "program": "dft", "energy_above_hull_meV_per_atom": 0, "magnetic_order": "none"}, "notes_on_the_results": {"notes": ["More than 3.5 Å below the face, neighbouring atoms move 0.6 Å against each other as the slab relaxes, so it may no longer be a piece of this crystal. So its figures are unreliable, and none is given as a value.", "The cut breaks 3.7 Ag–O (2.39 to 2.42 Å), 3.7 Mo–O (1.73 to 2.13 Å) and 3.7 P–O (1.54 Å) bonds per nm², besides 1.9 Ag–O (2.88 Å) contacts, for the two new faces together."], "on_the_method": {"known_error": "None applies, since it gives no value."}}, "run_times": {"this_property": ["The learned potential PET-OMat, first guess at the structure, which DFT may not use (72 atoms): 18 s on 4 vCPUs (AMD EPYC).", "The learned potential PET-OMat, screening and relaxations of candidate slabs, 5 runs: from 11 s (at most 128 atoms) to 33 min (at most 200 atoms, 8 faces) on 16 vCPUs (AMD EPYC), summing to 52 min.", "r²SCAN relaxation in a fixed cell, 7 runs (cell with vacuum): from 47 s (72 atoms, 6 k-points, 10 steps) to 3.8 min (144 atoms, 3 k-points, 21 steps) on 16 vCPUs (AMD EPYC), summing to 14 min.", "r²SCAN single point, 13 runs: from 18 s (72 atoms, 24 k-points) to 5.6 min (216 atoms, 8 k-points, cell with vacuum) on 16 vCPUs (AMD EPYC), summing to 18 min.", "r²SCAN single point (72 atoms, 2 k-points, cell with vacuum): 31 s on 4 vCPUs (AMD EPYC).", "r²SCAN single point (216 atoms, 36 k-points, cell with vacuum): 24 min on 32 vCPUs (Intel Xeon).", "r²SCAN single point with band energies, 5 runs: from 16 s (72 atoms, 8 k-points, bands at 1 k-point) to 3.4 min (144 atoms, 8 k-points, bands at 17 k-points, cell with vacuum) on 16 vCPUs (AMD EPYC), summing to 8.5 min.", "HSE06 single point with band energies (72 atoms, 6 k-points, bands at 1 k-point): 76 s on 32 vCPUs (AMD EPYC).", "HSE06 single point, 2 runs (72 atoms, cell with vacuum): 51 s (2 k-points) and 1.7 min (4 k-points) on 16 vCPUs (AMD EPYC).", "Together these used 39 vCPU-hours.", "These runs were for 5 cuts of its faces together."]}}